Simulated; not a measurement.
{"formula": "Nb2Ni3Ge", "space_group": "P6_3/mmc", "property": "orbital make-up of the electronic states", "method": {"name": "r²SCAN, with Löwdin's projections of the states", "program": "our DFT code", "known_error": "In our tests on 61 crystals, our DFT code and VASP agreed within 0.05 eV on a centre and 1 point on a share nine times in ten, but another choice of orbitals often changes a share by 10 to 60% of itself, and typically moves a centre by 0.1 eV, or by 0.3 for an early metal's d and 0.7 for a metal's p."}, "notes": ["Our DFT code projects the states on free atoms' orbitals, made orthogonal by Löwdin's method, and our own script averages over energy, so counts and shares are approximate.", "A shell's centre is the mean energy of the middle 80% of its filled states, over all its element's atoms, and its marks are the means around their 10% and 90% points. Its count includes its share of the bonds, so a formally empty shell has one too.", "Energies are from the Fermi level, and states are counted down to −12 eV, or −17 for Nb 4d, Ge 4s and Ge 4p. A shell may have gaps between its marks, so its centre is a mean and needn't be a level. Weight in a distant band can pull a mark far out, and the centre too.", "Densities of states are of both spins, and are converged to about 5%, except beside narrow peaks and in dips. Those at the Fermi level are averaged over about 0.1 eV, so beside a steep edge they take in its tail.", "The rest of the states lies in shells that aren't named, such as most elements' outer s, or in no orbital, as between the atoms. Most metals' empty p shells aren't projected on, so their neighbours' counts and shares take in part of that weight.", "The remaining notes are on the crystal's structure and ground state.", "r²SCAN can give a metal moments that are too large, or that the real one lacks, and can choose the wrong order."], "values": {"filled_shells": {"Nb 4d": {"electrons_per_atom": 4.3, "centre_eV": -2.41, "lower_mark_eV": -5.2, "upper_mark_eV": -0.4}, "Ni 3d": {"electrons_per_atom": 8.8, "centre_eV": -2.4, "lower_mark_eV": -4.0, "upper_mark_eV": -0.9}, "Ge 4s": {"electrons_per_atom": 1.3, "centre_eV": -10.0, "lower_mark_eV": -11.0, "upper_mark_eV": -4.4}, "Ge 4p": {"electrons_per_atom": 3.2, "centre_eV": -4.3, "lower_mark_eV": -6.6, "upper_mark_eV": -1.2}}, "states_at_the_fermi_level_per_eV_per_atom": 0.52, "mean_states_per_eV_per_atom_in_ranges_from_the_fermi_level": {"−1.5 to 0 eV": 1.13, "−0.3 to 0 eV": 0.68, "0 to 0.3 eV": 0.57, "0 to 1.5 eV": 0.64}, "shares_at_the_fermi_level_percent": {"Nb 4d": 48, "Ni 3d": 35, "Ge 4p": 5, "Ge 4s": 1, "the rest": 12}, "states_at_the_fermi_level_per_eV_per_atom_of_its_element": {"Nb 4d": 0.75, "Ni 3d": 0.36, "Ge 4s": 0.022, "Ge 4p": 0.15}}, "structure": {"cell": {"a": 4.885, "c": 7.726}, "sites": [["Nb", "4f", "1/3", "2/3", 0.0642], ["Ni", "6h", 0.8293, 0.6586, 0.25], ["Ge", "2a", 0, 0, 0]], "relaxed_in": "r²SCAN", "starting_structure": "a calculated one from the Materials Project"}, "ground_state": {"method": "r²SCAN", "program": "our DFT code", "energy_above_hull_meV_per_atom": 26, "magnetic_order": "ferromagnetic"}, "notes_on_the_results": {"notes": ["Within 1.5 eV of the Fermi level the density of states, per eV and atom and averaged over about 0.1 eV, is highest (1.69) at −1.10 eV. Within 1.5 eV of the Fermi level it is lowest (0.33) at +1.15 eV."]}, "run_times": {"this_property": ["Our DFT code, r²SCAN single point with density of states (12 atoms, 405 k-points, 2,304-point k-mesh for the density of states, spin-polarised): 42 s on 16 vCPUs (AMD EPYC)."]}}